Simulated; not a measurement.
{"formula": "Ag3SbTe3", "space_group": "R3c", "property": "relaxed structure and formation energy", "method": {"name": "r²SCAN+rVV10", "program": "dft"}, "notes": ["The values with spin–orbit coupling rest on a further run, with no atom moved. All the others leave it out.", "The hull is built from a list of measured and predicted phases of these elements, in the same method. Most of those were relaxed by a learned potential and then loosely by DFT, which in a few left the potential's cell as it was.", "In our tests the cohesive energies of 22 transition metals missed by 0.4 eV per atom on average, and a compound carries its elements' errors in proportion.", "The formation energy is relative to fcc Ag, rhombohedral Sb and trigonal Te.", "r²SCAN+rVV10 puts Cu's and Ag's filled d levels too high, so such a compound's gap is typically 0.6 to 1.1 eV too narrow, and can close."], "caution": "Some of these results are doubtful; see the notes after them.", "values": {"formation_energy_eV_per_atom": -0.046, "energy_above_hull_meV_per_atom": 52, "cohesive_energy_eV_per_atom": 2.88, "band_gap_eV": 0.61, "gap_is_direct": false, "least_direct_gap_eV": 1.04, "density_g_per_cm3": 6.9, "volume_Å3_per_atom": 28.47, "magnetic_order": "none", "formation_energy_with_spin_orbit_eV_per_atom": -0.039, "band_gap_with_spin_orbit_eV": 0.57, "least_direct_gap_with_spin_orbit_eV": 1.0, "dimensions_of_bonding": 3, "is_polar": true, "nearest_neighbours_Å": {"Ag–Te": 2.8, "Sb–Te": 2.84}, "neighbours": {"Ag": "4 Te at 2.80 to 2.93 Å and 2 Ag at 3.07 Å [AgTe₄ tetrahedron, angles 99 to 127°]", "Sb": "3 Te at 2.84 Å [SbTe₃ trigonal pyramid]", "Te": "4 Ag at 2.80 to 2.93 Å and 1 Sb at 2.84 Å"}, "shortest_distances_of_other_pairs_Å": {"Ag–Sb": 3.78}, "lowest_mixture_of_other_formulas": [{"formula": "Ag2Te", "space_group": "P2_1/c", "share_of_atoms": 0.643, "formation_energy_eV_per_atom": -0.081, "structure_is_from": "the Materials Project"}, {"formula": "Sb2Te3", "space_group": "R-3m", "share_of_atoms": 0.357, "formation_energy_eV_per_atom": -0.128, "structure_is_from": "the Materials Project"}], "energy_above_that_mixture_meV_per_atom": 52}, "structure": {"cell": {"a": 12.537, "c": 8.785}, "sites": [["Ag", "18b", -0.0221, 0.2848, 0], ["Sb", "6a", 0, 0, 0.4211], ["Te", "18b", 0.219, 0.4438, 0.4193]], "relaxed_in": "r²SCAN+rVV10", "before_relaxation": {"source": "a guess, made by putting other elements into another crystal's structure, and relaxing or resizing it with learned potentials", "space_group": "R3c", "cell": {"a": 12.127, "c": 9.62}, "sites": [["Ag", "18b", 0.0309, 0.2858, 0], ["Sb", "6a", 0, 0, 0.3285], ["Te", "18b", 0.2006, 0.4373, 0.339]]}}, "notes_on_the_results": {"notes": ["DFT reaches this structure both by itself and after a learned potential has taken the relaxation's first steps. No distortion of lower symmetry was looked for, except any that an order of spins or orbitals brings, so the crystal may be unstable against one.", "With a gap as narrow as this crystal's, r²SCAN+rVV10 can put the wrong valley lowest, as it does in Ge.", "The crystal's relaxation moved far from the starting structure.", "Through its 4 Te, Ag shares edges with 2 Ag, and corners with 8 Ag (Ag–Te–Ag 92 to 143°) and 4 Sb. Through its 3 Te, Sb shares corners with 12 Ag.", "Another structure of this formula, one from Alexandria in space group R-3, lies 15 meV per atom below the crystal. That structure has a formation energy of −0.061 eV per atom and 27.2 Å³ per atom, and is listed with 14 atoms in its primitive cell. On its own mesh of k-points, that structure's gap is 0.8 eV in r²SCAN+rVV10 (a full calculation, which looks between those k-points, may find it up to 1 eV narrower, or closed).", "No moments survive from a start with parallel spins.", "The band gap is indirect, from Γ to a point near k = (0.49, 0, 0.12). At their nearest, the two edges' k-points lie 0.30 Å⁻¹ apart. The least direct gap lies at a point near k = (0, 0, 0.34). Here k is in the reciprocal axes of the conventional cell."], "on_the_method": {"known_error": "On compounds with a large volume per atom in our tests, it missed measured formation enthalpies by 0.06 eV per atom and volumes by 1.7% on average. Its competing phases and elements may have used any of our builds. Put on one zero, their energies agreed within 0.13 meV per atom in nine of ten, but about one magnetic run in fifty ended in another state."}}, "run_times": {"relaxation_and_ground_state": ["The learned potential PET-MAD, first guess at the structure, which DFT may not use (14 atoms): 14 s on 4 vCPUs (AMD EPYC).", "r²SCAN+rVV10 single point, 6 runs (14 atoms): from 13 s (28 k-points) to 51 s (5×5×5 k-mesh) on 4 vCPUs (Intel Xeon), summing to 3.7 min.", "r²SCAN+rVV10 relaxation (14 atoms, 54 k-points, 6 steps): 13 s on 16 vCPUs (AMD EPYC).", "r²SCAN+rVV10 relaxation, 2 runs (14 atoms, 3×3×3 k-mesh): 21 s (2 steps) and 63 s (9 steps) on 4 vCPUs (Intel Xeon).", "r²SCAN+rVV10 single point with band energies, 4 runs (14 atoms, 4×4×4 k-mesh): from 17 s (bands at 25 k-points) to 32 s (bands at 33 k-points) on 16 vCPUs (Intel Xeon), summing to 94 s.", "r²SCAN+rVV10+SOC single point with band energies (14 atoms, 28 k-points, bands at 11 k-points): 43 s on 16 vCPUs (Intel Xeon).", "Together these used 61 vCPU-minutes."]}}